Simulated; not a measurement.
{"formula": "La2Pd4Ge3P", "space_group": "P-4m2", "property": "plasma frequency and Fermi velocity", "method": {"name": "r²SCAN", "program": "The DFT code and BoltzTraP2 26.3.1", "known_error": "In our tests on 28 metals, its plasma frequencies missed the measured ones by 13% in the median and were mostly too high, most of all in the magnets Fe and FeSn, at 1.7 and 2.6 times the measured."}, "notes": ["BoltzTraP2 interpolated the bands from 276 irreducible k-points. The sums over the Fermi surface are at 300 K, without spin–orbit coupling. The plasma frequency is Drude's, unscreened. All electrons are taken to have one mean free path λ, which isn't calculated. Correlations that make electrons heavier are left out."], "structure": {"cell": {"a": 4.412, "c": 9.864}, "sites": [["La", "2g", 0, 0.5, 0.2584], ["Pd", "1a", 0, 0, 0], ["Pd", "1b", 0.5, 0.5, 0], ["Pd", "2g", 0, 0.5, 0.6151], ["Ge", "1c", 0.5, 0.5, 0.5], ["Ge", "2g", 0, 0.5, 0.8708], ["P", "1d", 0, 0, 0.5]], "relaxed_in": "r²SCAN", "starting_structure": "a calculated one from the Alexandria database"}, "values": {"plasma_frequency_eV": 4.06, "rms_fermi_velocity_1e5_m_per_s": 4.38, "resistivity_times_mean_free_path_1e-16_ohm_m2": 14.2, "lowest_plasma_frequency_eV": 2.66, "highest_plasma_frequency_eV": 4.6, "resistivity_times_mean_free_path_along_best_axis_1e-16_ohm_m2": 11.2, "resistivity_times_mean_free_path_along_worst_axis_1e-16_ohm_m2": 30.2}, "ground_state": {"method": "r²SCAN", "program": "dft", "energy_above_hull_meV_per_atom": 53, "magnetic_order": "none"}, "notes_on_the_results": {"notes": ["The plasma frequency is 4.60 eV in the ab plane and 2.66 along c, with a root mean square of 4.06. On their own k-mesh, these sums have 0.63 states per eV and atom at the Fermi level.", "The resistivity times λ is 11.2 × 10⁻¹⁶ Ω m² in the ab plane and 30.2 along c, with a harmonic mean of 14.2."]}, "run_times": {"this_property": ["r²SCAN single point with band energies (10 atoms, 256 k-points, bands at 50 k-points): 29 s on 4 vCPUs (AMD EPYC).", "r²SCAN single point with band energies, 4 runs (10 atoms, 256 k-points): from 15 s (bands at 126 k-points) to 31 s (bands at 320 k-points) on 16 vCPUs (AMD EPYC), summing to 1.7 min.", "BoltzTraP2, band interpolation and Boltzmann transport, 3 runs (10 atoms, 6 bands): from 5 s (50 irreducible k-points) to 5 s (276 irreducible k-points) on 4 vCPUs (AMD EPYC), summing to 15 s.", "Together these used 30 vCPU-minutes."]}}